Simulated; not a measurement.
{"step": "AlCl3* → AlCl2* + Cl*", "face": "Mo(111)", "about": "Part of a network of reactions for the thermal atomic layer deposition of Mo on itself. The slab was cut from the crystal at rev-vdW-DF2's lattice (a = 3.149 Å), and is 9.7 Å thick, with its lowest 50% of atoms held. In rev-vdW-DF2 its surface energy is 8% above that of the lowest face that was tried, (110). In rev-vdW-DF2's tests of this slab with Cl, CO and an adatom, a finer k-mesh than the energies' moved an energy of adsorption by up to 0.03 eV (1.5%), a wider cell (where the site was the same) by 0.010 eV (0.6%), and more held layers by 0.06 eV (3.7%), where the percentages are of those energies' mean size.", "method": "Plane-wave PAW DFT in our DFT code. rev-vdW-DF2 made the structures and vibrations, from starts that learned potentials proposed, and r²SCAN+rVV10, optB88-vdW and RPBE are single points on those structures. optB88-vdW is close kin to rev-vdW-DF2, so their agreement shows little, and RPBE has no dispersion, so it binds large fragments too weakly. A star marks what is adsorbed. Each fragment is alone in its cell on a clean face, where a film that grows is crowded and rough. Energies are electronic, with no zero-point energy unless they say so. The slab is Mo84, with its lowest 42 atoms held, in a cell of 1.20 nm² by 25 Å, with a dipole correction. Its k-mesh is 2×2 shifted for structures and 3×3 shifted for energies, which are extrapolated from a Gaussian smearing of 0.2 eV. Each energy had a search for lower electronic states. rev-vdW-DF2's also tested for a magnet, and the other methods have spin only where it found one. Wavenumbers are with the slab held still, so by the reduced mass the stretch of a bond to one of its atoms is too low, by up to about half where that atom is much the lighter. Reactants and products are each at their lowest found, and apart, from runs that aren't among those timed here. For a metal complex that any cycle doses, a whole silane, H2, O2, O3 and N2O, that is only among the forms in which it lands from the gas. Free molecules and solids were relaxed in rev-vdW-DF2 too, in cells and meshes of their own, and each method has one cutoff for them and the slab. Atoms count as bonded within 1.22 times the sum of their covalent radii plus 0.1 Å, and hollows of different stacking aren't told apart.", "search": "The learned potential PET-MAD began 18 scans and 40 guesses with the bonds half made, and refined the lowest, which it also tried at 24 other places. Another learned potential climbed from 32 copies of the lowest tops. DFT tried 3 of the lowest paths, and a lower one may exist. Moves between sites and conformers are taken to be faster than the step. One calculator jumped between all these structures, which is the likely cause of any warning on its trajectory's energy.", "known_errors": ["Against 15 barriers of small molecules on Ru, Rh, Ir and NiAl, derived from measurements (three are those of functionals that match molecular beams, one of them RPBE), the mean absolute error was 0.41 eV (46% of the mean size) in rev-vdW-DF2, 0.50 (55%) in r²SCAN+rVV10, 0.35 (39%) in optB88-vdW and 0.16 (18%) in RPBE. On average rev-vdW-DF2 put the 7 from the gas 0.56 eV (77%) too low, the 5 splittings on the surface 0.29 eV (31%) too low and the 3 recombinations 0.28 eV (22%) too high. In rev-vdW-DF2, 29 differences between them of over 0.2 eV (0.87 on average) were 58% off, and 86% had the right sign. So rev-vdW-DF2 missed our pass mark (0.2 eV and 25%, with differences under 50% off and 85% right in sign). RPBE met it. Trends between faces are barely tested. No measured case had a halogen, a precursor or a large ligand, or was on Mo or a silicide.", "In all 26 whole reactions that were checked against tabulated enthalpies (of metal halides, carbonyls and RuO₄), all four methods put the way from the gaseous precursor to the film too far uphill, by a mean 1.6 to 1.9 eV a molecule (47% to 57% of the mean size). Their spread doesn't show this error, and how it's shared among the steps is unknown.", "A random 162 steps were searched again on PET-MAD alone, about three times as hard and from another seed. In rev-vdW-DF2 its top was over 0.1 eV lower (about 14% of a typical barrier) in 24, and that much higher in 11. Only 10 of the lower ones were converged saddles that lead to the products, and those were at most 0.5 eV lower.", "As a test of the program alone, VASP made r²SCAN+rVV10 single points on the same structures for 1099 steps of smaller fragments without spin. Its barriers differed from our DFT code's by a mean 0.004 eV (0.6% of their mean size), and by at most 0.03."], "outcome": "The top is a saddle that was converged on DFT's forces, with a negative curvature along its mode. DFT relaxations from its two sides gave the structures before and after it. Those could stop at 0.05 eV/Å, so either may be a shelf and no true minimum.", "top_above_the_reactants_eV": {"rev-vdW-DF2": 0.29, "r²SCAN+rVV10": 0.29, "optB88-vdW": 0.31, "RPBE": 0.38, "range": "0.09 eV, 28% of their mean size (0.02 eV without RPBE)"}, "top_above_the_free_molecule_eV": {"rev-vdW-DF2": -3.63, "r²SCAN+rVV10": -4.06, "optB88-vdW": -3.52, "RPBE": -2.48, "range": "1.58 eV, 46% of their mean size (0.54 eV without RPBE)", "signs": "agree"}, "reaction_energy_eV": {"rev-vdW-DF2": -0.19, "r²SCAN+rVV10": -0.22, "optB88-vdW": -0.19, "RPBE": -0.15, "range": "0.07 eV, 37% of their mean size (0.03 eV without RPBE)", "signs": "agree"}, "rates": {"about": "By transition-state theory, at kT/h over the highest in free energy of the top and the two sides, with no tunnelling, diffusion or count of equivalent paths. Where two fragments meet, a constant is per site, and is to be multiplied by both coverages. The adsorbate's atoms vibrate harmonically on a rigid slab, with imaginary modes and those under 50 cm⁻¹ raised to that, which understates the entropy of what is loosely bound.", "°C": [200, 300, 400], "forward": {"rev-vdW-DF2_zero_point_change_to_the_top_eV": -0.01, "rev-vdW-DF2_prefactor_over_the_top_at_300_°C_per_s": "2.6e+12", "log10_rate_constant_per_s": {"rev-vdW-DF2": [9.4, 9.9, 10.3], "r²SCAN+rVV10": [9.4, 9.9, 10.3], "optB88-vdW": [9.2, 9.8, 10.2], "RPBE": [8.5, 9.2, 9.7], "range": [0.9, 0.7, 0.6], "range_without_RPBE": [0.2, 0.1, 0.1]}}, "backward": {"rev-vdW-DF2_zero_point_change_to_the_top_eV": 0.0, "rev-vdW-DF2_prefactor_over_the_top_at_300_°C_per_s": "7.8e+11", "log10_rate_constant_per_s": {"rev-vdW-DF2": [6.7, 7.6, 8.2], "r²SCAN+rVV10": [6.4, 7.4, 8.1], "optB88-vdW": [6.6, 7.5, 8.2], "RPBE": [6.2, 7.2, 7.9], "range": [0.5, 0.4, 0.3], "range_without_RPBE": [0.3, 0.2, 0.1]}}, "from_the_gas": {"about": "Of an ideal gas that is trapped at every collision, and then either leaves or takes this step, on 15 sites a nm².", "collisions_per_site_and_s_at_10_Pa": [7000.0, 6400.0, 5900.0], "log10_chance_per_collision": {"rev-vdW-DF2": [0.0, 0.0, 0.0], "r²SCAN+rVV10": [0.0, 0.0, 0.0], "optB88-vdW": [0.0, 0.0, 0.0], "RPBE": [0.0, 0.0, 0.0], "range": [0.0, 0.0, 0.0], "range_without_RPBE": [0.0, 0.0, 0.0]}}}, "in_rev-vdW-DF2": {"apart": {"AlCl3*": "Al to 7 Mo; Cl to 1 Mo (×3)", "AlCl2*": "Al to 7 Mo; Cl to 1 Mo (×2)", "Cl*": "Cl to 3 Mo"}, "along_the_path": {"before": {"eV_against_the_top_on_the_structures_mesh": -0.3, "parting_Al1–Cl4_Å": 2.35, "bonded": "Al to 7 Mo; Cl to 1 Mo (×3)"}, "top": {"eV_against_the_top_on_the_structures_mesh": 0.0, "parting_Al1–Cl4_Å": 2.57, "bonded": "Al to 7 Mo; Cl to 1 Mo (×2); Cl to 2 Mo"}, "after": {"eV_against_the_top_on_the_structures_mesh": -0.31, "parting_Al1–Cl4_Å": 3.52, "bonded": "Al to 7 Mo; Cl to 1 Mo (×2); Cl to 3 Mo"}}, "at_the_top": {"bonds_to_the_slab_Å": {"Al1–Mo(s)": [2.61, 2.79, 2.86, 2.97, 3.08, 3.09, 3.23], "Cl2–Mo(s)": [2.56], "Cl3–Mo(s)": [2.46], "Cl4–Mo(s)": [2.49, 2.73]}, "own_bonds_Å": {"Al1–Cl2": 2.29, "Al1–Cl3": 2.38, "Al1–Cl4": 2.57}, "bader_charge_e": -0.71, "bader_charges_e": {"Al1": 1.44, "Cl2": -0.75, "Cl3": -0.71, "Cl4": -0.69}, "work_function_eV": {"clean": 4.27, "with_it": 4.55}, "d_band_centre_of_the_bonded_atoms_when_clean_eV": -0.17, "largest_move_of_a_slab_atom_Å": 0.2, "wavenumbers_cm-1": "39i 60 75 90 131 162 175 189 210 248 306 368", "structure_Å": "Al1 0.00 0.00 1.11; Cl2 1.67 -0.77 2.47; Cl3 -0.42 1.91 2.47; Cl4 -2.36 -0.65 1.90; Mo(s) -0.01 -0.12 -1.50; Mo(s) 1.69 1.80 -0.71; Mo(s) -2.53 0.39 -0.63; Mo(s) 0.82 -2.55 -0.69; Mo(s) -1.71 -2.18 0.04; Mo(s) -0.83 2.47 0.12; Mo(s) 2.61 -0.62 0.10"}}, "doubts": ["Some of these results are doubtful; see the notes after them."], "notes_on_the_results": {"doubts": ["On PET-MAD the molecule broke as it landed in 61 of 112 tries, so it probably also has a faster way to split than this one."]}, "run_times": ["a search for a fragment's poses with the learned potential PET-MAD (88 atoms): 683 s on 16 vCPUs (AMD EPYC).", "a search for a step's saddles with the learned potential PET-MAD (88 atoms): 351 s on 16 vCPUs (Intel Xeon).", "rev-vdW-DF2 search for a saddle and its ends in our DFT code, with the learned potential PET-MAD choosing the steps, 2 runs (88 atoms): 679 to 738 s each on 16 vCPUs (AMD EPYC, Intel Xeon).", "rev-vdW-DF2 relaxation of a slab in our DFT code (84 atoms): 71 s on 16 vCPUs (Intel Xeon).", "rev-vdW-DF2 single point on a slab in our DFT code, with a search for lower electronic states, 3 runs (84 to 88 atoms): 55 to 1,326 s each on 16 vCPUs (AMD EPYC, Intel Xeon).", "r²SCAN+rVV10 single point on a slab in our DFT code, with a search for lower electronic states, 2 runs (84 to 88 atoms): 183 to 562 s each on 16 vCPUs (AMD EPYC, Intel Xeon).", "optB88-vdW single point on a slab in our DFT code, with a search for lower electronic states, 2 runs (84 to 88 atoms): 81 to 121 s each on 16 vCPUs (AMD EPYC, Intel Xeon).", "RPBE single point on a slab in our DFT code, with a search for lower electronic states, 2 runs (84 to 88 atoms): 114 to 168 s each on 16 vCPUs (Intel Xeon).", "searches for saddles and their ends with a learned potential, and not DFT (88 atoms): 28 s on one shared H100.", "rev-vdW-DF2 force constants of an adsorbate by finite differences in our DFT code (88 atoms): 995 s on 16 vCPUs (Intel Xeon)."]}